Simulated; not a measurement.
{"formula": "Sc6Sb2As3Te", "space_group": "C2/m", "property": "plasma frequency and Fermi velocity", "method": {"name": "r²SCAN", "program": "The DFT code and BoltzTraP2 26.3.1", "known_error": "In our tests on 28 metals, its plasma frequencies missed the measured ones by 13% in the median and were mostly too high, most of all in the magnets Fe and FeSn, at 1.7 and 2.6 times the measured."}, "notes": ["BoltzTraP2 interpolated the bands from 614 irreducible k-points. The sums over the Fermi surface are at 300 K, without spin–orbit coupling. The plasma frequency is Drude's, unscreened. All electrons are taken to have one mean free path λ, which isn't calculated. Correlations that make electrons heavier are left out."], "structure": {"cell": {"a": 17.551, "b": 3.993, "c": 8.067, "beta": 103.99}, "sites": [["Sc", "4i", 0.1625, 0, 0.0948], ["Sc", "4i", 0.174, 0, 0.5737], ["Sc", "4i", 0.4955, 0, 0.7689], ["Sb", "4i", 0.3337, 0, 0.1674], ["As", "2a", 0, 0, 0], ["As", "4i", 0.3346, 0, 0.6663], ["Te", "2c", 0, 0, 0.5]], "relaxed_in": "r²SCAN", "starting_structure": "a calculated one from the Alexandria database"}, "values": {"plasma_frequency_eV": 3.02, "rms_fermi_velocity_1e5_m_per_s": 5.8, "resistivity_times_mean_free_path_1e-16_ohm_m2": 32.0, "lowest_plasma_frequency_eV": 2.73, "highest_plasma_frequency_eV": 3.23, "resistivity_times_mean_free_path_along_best_axis_1e-16_ohm_m2": 28.1, "resistivity_times_mean_free_path_along_worst_axis_1e-16_ohm_m2": 39.2}, "ground_state": {"method": "r²SCAN", "program": "dft", "energy_above_hull_meV_per_atom": 21, "magnetic_order": "none"}, "notes_on_the_results": {"notes": ["The plasma frequency is 3.23 eV along b, 3.08 at 24° from the normal to the ab plane and 2.73 at 2° from [10−1], with a root mean square of 3.02. On their own k-mesh, these sums have 0.24 states per eV and atom at the Fermi level.", "The resistivity times λ is 28.1 × 10⁻¹⁶ Ω m² along b, 30.7 at 17° from the normal to the ab plane and 39.2 at 17° from a, with a harmonic mean of 32.0."]}, "run_times": {"this_property": ["r²SCAN single point with band energies, 5 runs (12 atoms, 200 k-points): from 14 s (bands at 86 k-points) to 35 s (bands at 320 k-points) on 16 vCPUs (AMD EPYC), summing to 2.1 min.", "BoltzTraP2, band interpolation and Boltzmann transport, 3 runs (12 atoms, 5 bands): from 4 s (239 irreducible k-points) to 7 s (614 irreducible k-points) on 4 vCPUs (AMD EPYC), summing to 16 s.", "Together these used 34 vCPU-minutes."]}}